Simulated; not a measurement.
{"subject": "A step of wet etching: the Ga–O bond of Ga(OH)F(H₂O)–OGa(OH)₂(H₂O), attacked in water by OH⁻, with 3 further water molecules", "context": "The cluster is a free molecule that stands for one site of Ga₂O₃, with no lattice to hold it. A metal starts with at most four neighbours here, fewer than it has in many solids, and so may react far more easily than its film. Its levels include its uptake of water, which is taken to be fast, so they aren't like for like with a nonmetal's. It can take up only the case's own few waters, which it shares with any second metal, so it may still have too few. The etchant is met in TMAH, KOH and ammonia baths. Clusters and etchants are crossed systematically, so this needn't be a workable etch, and one step's rate isn't a film's etch rate.", "cluster_smiles": "[OH][Ga]([OH])(<-[OH2])[O:2][Ga:1]([OH])(<-[OH2])[F]", "etchant_smiles": "[OH-:3]", "numbered_atoms": "1 is the centre, 2 leaves it, and 3 or an atom like it attacks. Protons on N, O, S and halogens are free to move, so the names are of the starting forms.", "total_charge": -1, "method": {"search": "A learned potential (OrbMol-v2), with a correction for the solvent that we fitted to DFT, searched at random for the complexes, intermediates and saddles, with protons passing directly or by way of the other molecules. It kept only paths on which the named etchant breaks the named bond, though a water may bind the centre too, and which leave the cluster's other bonds whole. So an attack by another of the molecules, on another bond or on a capping group may be faster. It also left out structures with a further bridge to a metal, which can be much lower. Most of that search ran on a quicker network that we taught to copy the potential, which then refined the lowest. A second search tried more of the waters on each metal, and other ways of sharing them and their protons, at the minima and saddles of the likelier paths, and a third did so again at those that then seemed to decide the barrier. DFT converged those that seemed clearly lower, and ωB97M-V chose among them. B3LYP-D4 binds each of a metal's ligands about 10 kJ/mol more weakly than ωB97M-V. That, and its liking for H₃O⁺, were then allowed for in choosing those forms, the paths and the side wells. All structures are closed shells, so no path by way of radicals, or of the solid's own electrons and holes, was searched.", "structures_and_vibrations": "B3LYP-D4 in PySCF, in a C-PCM continuum of water with SMD's radii (but at least 2 Å for metals), then converged the lowest candidates, followed each saddle downhill to both its ends by relaxations in short steps, and gave the vibrations, by differences of its forces. Its basis is def2-SVP on H to F, and def2-TZVP on heavier atoms without the main groups' f functions, with diffuse functions on N, chalcogens and halogens. Every structure, vibration and energy here is from DFT or beyond. ", "energies": "Final energies are single points by PySCF, in the def2-TZVPD basis with density fitting, in SMD's continuum of water at 25 °C, with SMD18's radii for Br and I and at least 2 Å for each metal. Elements past Kr have def2's scalar-relativistic core potentials, and there is no other relativity, no spin–orbit coupling and no counterpoise correction. The second continuum is C-PCM, with 1.2 times the van der Waals radii (1.32 Å for H, and at least 2.4 Å for metals) and no surface tensions. The values in a vacuum are on the same structures. There most ions with two or more negative charges don't bind their last electrons, which only the basis holds in. CCSD(T) is a composite estimate of its basis limit in a vacuum, with ωB97M-V's solvation energy added: Hartree–Fock in quadruple zeta, MP2's correlation extrapolated from triple and quadruple zeta (both by PySCF), and Psi4's DLPNO-CCSD(T) less its local MP2 in triple zeta, with its normal cut-offs, but for a tight one on pairs and looser ones on triples. The bases are jun-cc-pV(n+d)Z for H, B to F and Al to Cl, cc-pwCVnZ for the d block, and aug-cc-pwCVnZ less its highest diffuse shell for the heavier p block, with core potentials from Cu on. The d block's outer cores and the heavier p block's d shells are correlated, and other cores are frozen. On 14 small reactions of ours, the local approximation was 0.014 eV (0.6% of their mean size) from canonical CCSD(T) on average, and at most 0.04 eV (3%), and bound every complex a little too weakly.", "charges_and_bond_orders": "Charges, Wiberg's bond orders (both in intrinsic atomic orbitals) and frontier levels are ωB97M-V's in SMD. Atoms are numbered by their lines in that point's own structure, and angles are in degrees.", "free_energies": "A free energy adds to each method's energy the zero-point and thermal terms of a rigid rotor and harmonic oscillator, with Grimme's free-rotor entropy for soft modes, at 1 mol/L. Each state is the lowest arrangement that was found for it, with no symmetry number or entropy of conformers, so values are for one bond. Changes of conformer and of hydrogen bonds, the moves of protons away from an intermediate's centre or within the reactants' and products' complexes, and a metal's uptake of water are all taken to be fast.", "barriers_and_rates": "The barrier is the largest rise in free energy along the path, from the separate reactants, their complex, or any intermediate that is reached before that rise's top. B3LYP-D4, with estimated thermal terms, judges which minima off the path are so reached. But where such a minimum seemed deep enough to raise the barrier, and its way in lay within about 30 kJ/mol of that top, ωB97M-V at 25 °C settles it for all methods. Every method's barrier is along the path that is lowest by ωB97M-V, which needn't be its own lowest. Rates are Eyring's, with no tunnelling or recrossing. The continuum is that of pure water at 25 °C at every temperature, which is a rough stand-in for a hot or concentrated bath, and its own entropy is counted in the energy. Bringing molecules together costs a gas's entropy here, so a barrier from the separate reactants probably grows too fast with temperature, by roughly 15 kJ/mol in 100 K, and these rates give no reliable activation energy."}, "known_errors": "These calculations missed their check against measurements, in every method. On 31 measured rates of molecules in water, ωB97M-V's barriers are 13 kJ/mol (17%) off on average, which is over a hundredfold in rate. It orders 49 of 53 clearly different pairs of molecules' rates rightly, but its differences are about as far off as the measured ones are large. Against 19 etch rates of Si, Ge and their compounds, each taken as one site's barrier, it's 27 kJ/mol (30%) off, and orders only 16 of 21 clear pairs rightly, so it doesn't predict selectivities. Its 22 activation energies are 30 kJ/mol (51%) too low on average. No molecule tested an oxidation, fluoride's attack on Si, or any bond of Si or Ge but Si–O, and nothing tested HfO₂, ZrO₂, a low-k film or any III–V compound but AlN. For metals, ωB97M-V's barriers are 15 kJ/mol (29%) too low on average for eight exchanges on dissolved Al and Ga. Against nine etch rates of metals' oxides they are 44 (54%) too low, and order only 8 of 14 clear pairs rightly. Water's own path also runs in such a bath, so a barrier above water's doesn't mean that this etchant slows the step. In our own tests, three new searches in place of the one, with an earlier and less thorough way of following them up, moved 102 barriers by 4 kJ/mol (6%) on average, 13 of them by over 10, and by at most 26. Converging and vibrating the structures again in a triple-zeta basis on every atom moved 21 smaller cases' barriers by 1.2 kJ/mol (1.4%) on average, and by at most 4. The forces leave out the grid's response. Adding it, on a finer grid, moved 34 structures' free energies by 0.3 kJ/mol on average (0.4% of a typical barrier), and by at most 3.", "separate_reactants": {"about": "The zero of every level is the cluster alone at 1 mol/L, and the etchant together with its waters at 1 mol/L, each in the continuum. The cluster's form has OH(Ga) and OH(Ga)(Ga) in place of the named form's O(Ga)(Ga) and OH₂(Ga), since none was found that is clearly lower by ωB97M-V. Its metal has taken up no more water there, so the other levels include any that it then binds.", "cluster": {"centre": "Ga6", "centre's_charge": 1.46, "centre's_neighbours": [{"atoms": "Ga6–O5", "group": "OH(Ga), which leaves", "length_ang": 1.92, "bond_order": 0.47, "charge": -0.82, "hydrogen_bonds_accepted": 0}, {"atoms": "Ga6–O7", "group": "OH", "length_ang": 1.855, "bond_order": 0.61, "charge": -0.85, "hydrogen_bonds_accepted": 1, "angle_from_the_leaving_atom": 100}, {"atoms": "Ga6–O8", "group": "OH", "length_ang": 1.824, "bond_order": 0.72, "charge": -0.93, "hydrogen_bonds_accepted": 0, "angle_from_the_leaving_atom": 113}, {"atoms": "Ga6–F9", "group": "F", "length_ang": 1.818, "bond_order": 0.58, "charge": -0.64, "hydrogen_bonds_accepted": 0, "angle_from_the_leaving_atom": 103}], "highest_filled_eV": -11.099, "lowest_empty_eV": 0.247}, "etchant_with_its_waters": {"molecules": "OH⁻ + 3 H₂O", "highest_filled_eV": -9.85}}, "mechanism": "hydrolysis, in which the metal's uptake of water isn't counted as a step of its own", "lowest_path_found": [{"point": "the reactants' complex", "molecules": "Ga₂H₆O₆F⁻ + 4 H₂O", "free_energy_at_25_C_kJ_per_mol": {"ωB97M-V": -59.4, "PBE0-D3(BJ)": -59.0, "r²SCAN-D4": -64.9, "LC-ωPBE-D3(BJ)": -51.7, "ωB97M-V in C-PCM": -83.7}, "energy_without_thermal_terms_by_ωB97M-V_kJ_per_mol": -152.2, "centre": "Ga6", "centre's_charge": 1.41, "centre's_neighbours": [{"atoms": "Ga6–O5", "group": "OH(Ga), which leaves", "length_ang": 1.898, "bond_order": 0.5, "charge": -0.84, "hydrogen_bonds_accepted": 0}, {"atoms": "Ga6–O7", "group": "OH", "length_ang": 1.84, "bond_order": 0.67, "charge": -0.92, "hydrogen_bonds_accepted": 1, "angle_from_the_leaving_atom": 107}, {"atoms": "Ga6–O8", "group": "OH", "length_ang": 1.842, "bond_order": 0.67, "charge": -0.89, "hydrogen_bonds_accepted": 1, "angle_from_the_leaving_atom": 112}, {"atoms": "Ga6–F9", "group": "F", "length_ang": 1.831, "bond_order": 0.57, "charge": -0.64, "hydrogen_bonds_accepted": 0, "angle_from_the_leaving_atom": 104}]}, {"point": "saddle 1", "what": "Between the two ends of its descents, Ga6–O5 breaks.", "unstable_mode_per_cm": "83i", "that_mode_mostly_changes": ["O5–Ga6"], "free_energy_at_25_C_kJ_per_mol": {"ωB97M-V": -36.6, "PBE0-D3(BJ)": -33.4, "r²SCAN-D4": -44.3, "LC-ωPBE-D3(BJ)": -26.2, "ωB97M-V in C-PCM": -62.9}, "energy_without_thermal_terms_by_ωB97M-V_kJ_per_mol": -129.9, "centre": "Ga6", "centre's_charge": 1.36, "centre's_neighbours": [{"atoms": "Ga6–O5", "group": "OH(Ga), which leaves", "length_ang": 2.724, "bond_order": 0.12, "charge": -0.89, "hydrogen_bonds_accepted": 0}, {"atoms": "Ga6–O7", "group": "OH", "length_ang": 1.845, "bond_order": 0.68, "charge": -0.95, "hydrogen_bonds_accepted": 0, "angle_from_the_leaving_atom": 73}, {"atoms": "Ga6–O8", "group": "OH", "length_ang": 1.876, "bond_order": 0.58, "charge": -0.86, "hydrogen_bonds_accepted": 2, "angle_from_the_leaving_atom": 81}, {"atoms": "Ga6–F9", "group": "F", "length_ang": 1.862, "bond_order": 0.52, "charge": -0.67, "hydrogen_bonds_accepted": 0, "angle_from_the_leaving_atom": 174}, {"atoms": "Ga6–O12", "group": "OH", "length_ang": 1.876, "bond_order": 0.58, "charge": -0.87, "hydrogen_bonds_accepted": 1, "angle_from_the_leaving_atom": 82}]}, {"point": "the products' complex", "molecules": "GaH₅O₄ + GaH₃O₃F⁻ + 3 H₂O", "free_energy_at_25_C_kJ_per_mol": {"ωB97M-V": -45.0, "PBE0-D3(BJ)": -47.2, "r²SCAN-D4": -54.0, "LC-ωPBE-D3(BJ)": -37.6, "ωB97M-V in C-PCM": -66.4}, "energy_without_thermal_terms_by_ωB97M-V_kJ_per_mol": -137.5, "centre": "Ga6", "centre's_charge": 1.39, "centre's_neighbours": [{"atoms": "Ga6–O5", "group": "OH(Ga), which leaves", "length_ang": 3.602, "bond_order": 0, "charge": -0.91, "hydrogen_bonds_accepted": 1}, {"atoms": "Ga6–O7", "group": "OH", "length_ang": 1.836, "bond_order": 0.7, "charge": -0.97, "hydrogen_bonds_accepted": 0}, {"atoms": "Ga6–O8", "group": "OH", "length_ang": 1.868, "bond_order": 0.6, "charge": -0.87, "hydrogen_bonds_accepted": 2}, {"atoms": "Ga6–F9", "group": "F", "length_ang": 1.835, "bond_order": 0.56, "charge": -0.65, "hydrogen_bonds_accepted": 0}, {"atoms": "Ga6–O12", "group": "OH", "length_ang": 1.874, "bond_order": 0.58, "charge": -0.88, "hydrogen_bonds_accepted": 1}]}], "barrier": {"at_25_C_kJ_per_mol": {"ωB97M-V": 22.8, "PBE0-D3(BJ)": 25.6, "r²SCAN-D4": 20.6, "LC-ωPBE-D3(BJ)": 25.5, "ωB97M-V in C-PCM": 20.8}, "range_over_the_methods_kJ_per_mol": 5.0, "that_range_as_percent_of_ωB97M-V's_barrier": 22, "by_ωB97M-V_it_runs": "from the reactants' complex to saddle 1", "its_parts_by_ωB97M-V_kJ_per_mol": {"energy_in_a_vacuum": 18.0, "the_continuum": 4.3, "zero_point_energy": -2.4, "thermal_enthalpy": -2.7, "minus_T_times_entropy": 5.6}, "the_same_rise_by_the_structures'_B3LYP-D4_kJ_per_mol": 25.8}, "rates": [{"celsius": 25, "barrier_by_ωB97M-V_kJ_per_mol": 22.8, "log10_of_the_rate_per_second_with_1_mol_per_L_of_etchant": {"ωB97M-V": 8.8, "PBE0-D3(BJ)": 8.3, "r²SCAN-D4": 9.2, "LC-ωPBE-D3(BJ)": 8.3, "ωB97M-V in C-PCM": 9.1}}, {"celsius": 80, "barrier_by_ωB97M-V_kJ_per_mol": 23.6, "log10_of_the_rate_per_second_with_1_mol_per_L_of_etchant": {"ωB97M-V": 9.4, "PBE0-D3(BJ)": 9.0, "r²SCAN-D4": 9.7, "LC-ωPBE-D3(BJ)": 9.0, "ωB97M-V in C-PCM": 9.7}}], "net_reaction": {"about": "That bond's reaction with the neutral reagent, between separate molecules in the continuum with no explicit water, each at 1 mol/L but for water, which is pure. The form of [OH][Ga]([OH])(<-[OH2])[O][Ga]([OH])(<-[OH2])[F] that is used has OH(Ga) and OH(Ga)(Ga) in place of the named form's O(Ga)(Ga) and OH₂(Ga), since none was found that is clearly lower by ωB97M-V. Against eight measured equilibria, ωB97M-V's net reactions are 28 kJ/mol (109%) too favourable for the four in which HF replaces a borate's OH, and 6 (47%) off on average for the rest.", "smiles": "O + [OH][Ga]([OH])(<-[OH2])[O][Ga]([OH])(<-[OH2])[F] >> [OH][Ga]([OH])(<-[OH2])[F] + [OH][Ga]([OH])([OH])<-[OH2]", "free_energy_at_25_C_kJ_per_mol": {"ωB97M-V": 33.9, "PBE0-D3(BJ)": 39.5, "r²SCAN-D4": 39.3, "LC-ωPBE-D3(BJ)": 37.8, "CCSD(T)": 30.4, "ωB97M-V in C-PCM": 42.1}, "energy_without_thermal_terms_by_ωB97M-V_kJ_per_mol": 61.0}, "starts_in_the_search": 12975, "series": ["M(OH)F(H₂O)–OM(OH)₂(H₂O), in which what changes is the element M", "Ga(OH)F(H₂O)–OGa(OH)₂(H₂O) with each etchant"], "structures_ang": {"the separate cluster": ["O 0.891 -0.747 2.674", "Ga -0.085 0.346 1.592", "O -1.341 1.393 2.392", "O 1.098 1.487 0.544", "O -0.865 -0.582 0.114", "Ga -0.437 -0.618 -1.757", "O 0.762 0.796 -1.840", "O 0.236 -2.221 -2.307", "F -2.008 -0.177 -2.559", "H 1.490 -1.316 2.167", "H -1.280 1.352 3.359", "H 0.961 2.441 0.674", "H -1.562 -1.206 0.376", "H 1.567 0.588 -2.339", "H -0.465 -2.820 -2.608", "H 1.038 1.284 -0.482"], "the reactants' complex": ["O -1.238 1.749 0.302", "Ga 0.368 1.926 -0.598", "O 1.317 3.265 0.234", "O 0.065 2.026 -2.428", "O 1.364 0.281 -0.429", "Ga 0.941 -1.251 -1.468", "O -0.397 -0.747 -2.626", "O 0.415 -2.676 -0.426", "F 2.501 -1.654 -2.337", "O -0.794 0.358 2.517", "O -1.666 -1.972 1.196", "O 1.815 -0.247 2.135", "O -2.588 -0.411 -0.946", "H -1.799 1.082 -0.154", "H 2.186 3.392 -0.173", "H 0.866 2.282 -2.911", "H -1.191 0.772 3.297", "H -0.293 0.218 -2.788", "H -0.989 0.962 1.738", "H 1.165 -3.115 0.004", "H 0.884 -0.053 2.414", "H -1.366 -1.220 1.750", "H -0.868 -2.251 0.681", "H 1.597 0.060 0.519", "H 1.931 -1.198 2.285", "H -2.363 -1.002 -0.190", "H -1.862 -0.577 -1.596"], "saddle 1": ["O 1.192 -0.415 1.641", "Ga 0.308 -1.832 0.628", "O -1.233 -2.103 1.621", "O 1.438 -3.282 0.668", "O 0.116 -1.112 -1.058", "Ga 1.618 1.090 -1.620", "O 1.483 0.117 -3.181", "O 0.092 1.956 -0.955", "F 2.641 2.534 -2.198", "O -2.751 0.077 1.410", "O -0.460 1.614 1.678", "O 2.688 0.377 -0.254", "O -2.213 0.549 -1.307", "H 0.552 0.361 1.775", "H -1.684 -2.923 1.370", "H 2.009 -3.305 -0.114", "H -2.537 0.431 -0.390", "H 0.977 -0.676 -2.936", "H 0.095 2.889 -1.216", "H -0.760 -0.690 -1.171", "H -3.542 0.046 1.968", "H -1.344 1.179 1.666", "H -0.274 1.817 0.723", "H 1.885 -0.045 0.975", "H 3.418 0.978 -0.041", "H -2.275 -0.792 1.536", "H -1.441 1.161 -1.218"], "the products' complex": ["O 1.150 -0.443 1.325", "Ga 0.230 -1.936 0.488", "O -1.277 -2.163 1.557", "O 1.537 -3.229 0.587", "O -0.293 -1.590 -1.240", "Ga 1.708 1.375 -1.659", "O 1.359 -0.003 -2.820", "O 0.192 2.182 -0.924", "F 2.625 2.660 -2.595", "O -2.689 0.100 1.399", "O -0.402 1.630 1.672", "O 2.754 0.840 -0.199", "O -2.049 0.607 -1.277", "H 0.528 0.321 1.562", "H -1.042 -2.396 2.469", "H 1.349 -3.972 -0.006", "H -2.392 0.496 -0.365", "H 0.819 -0.666 -2.328", "H 0.083 3.098 -1.222", "H -0.985 -0.891 -1.270", "H -3.536 0.062 1.866", "H -1.298 1.225 1.640", "H -0.224 1.934 0.744", "H 1.861 0.003 0.733", "H 3.521 0.319 -0.482", "H -2.244 -0.786 1.528", "H -1.284 1.224 -1.183"]}, "run_times": ["search by a learned potential (OrbMol-v2) plus a model of solvation (27 atoms): 897 s on 32 vCPUs (Intel Xeon).", "convergence of saddles, with the descents to their ends, by B3LYP-D4 in C-PCM water, in PySCF (27 atoms): 618 s on 16 vCPUs (AMD EPYC).", "relaxation of the lowest candidates by B3LYP-D4 in C-PCM water, in PySCF, 2 runs (27 atoms): 470 to 514 s each on 16 vCPUs (AMD EPYC).", "search by a learned potential (OrbMol-v2) plus a model of solvation, 7 runs (11 to 27 atoms): 115 to 1,279 s each on 16 vCPUs (AMD EPYC).", "vibrations by B3LYP-D4 in C-PCM water, in PySCF, 3 runs (27 atoms): 666 to 1,064 s each on 32 vCPUs (AMD EPYC).", "def2-TZVPD single points in PySCF, in four functionals in SMD water, and in ωB97M-V also in C-PCM and a vacuum, 3 runs (27 atoms): 740 to 816 s each on 8 vCPUs (AMD EPYC).", "relaxation of the lowest candidates by B3LYP-D4 in C-PCM water, in PySCF, 2 runs (16 atoms): 171 to 326 s each on 8 vCPUs (AMD EPYC, Intel Xeon).", "vibrations by B3LYP-D4 in C-PCM water, in PySCF, 2 runs (16 atoms): 312 to 379 s each on 16 vCPUs (AMD EPYC).", "def2-TZVPD single points in PySCF, in four functionals in SMD water, and in ωB97M-V also in C-PCM and a vacuum, 6 runs (3 to 16 atoms): 18 to 445 s each on 4 vCPUs (AMD EPYC, Intel Xeon).", "relaxation of the lowest candidates by B3LYP-D4 in C-PCM water, in PySCF, 4 runs (3 to 11 atoms): 17 to 134 s each on 4 vCPUs (AMD EPYC).", "vibrations by B3LYP-D4 in C-PCM water, in PySCF, 4 runs (3 to 11 atoms): 7 to 166 s each on 4 vCPUs (AMD EPYC).", "search by a learned potential (OrbMol-v2) plus a model of solvation, 3 runs (3 to 10 atoms): 10 to 220 s each on 4 vCPUs (AMD EPYC)."]}